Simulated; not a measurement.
{"formula": "Pr2O2S", "space_group": "P-3m1", "property": "Seebeck coefficient against doping and temperature", "of": {"carriers": "electrons"}, "method": {"name": "Boltzmann equation at a constant relaxation time, on HSE06's bands without spin–orbit coupling, as our own script fitted them to its levels and r²SCAN's", "program": "Our DFT code and BoltzTraP2 26.3.1", "known_error": "In our only tests with gaps over 1 eV in r²SCAN, on three oxides and TiCoSb, whose gaps reach 2.2 eV, it fell short of all 14 measured coefficients, typically by a third. Those tests were with spin–orbit coupling."}, "notes": ["BoltzTraP2 interpolated the bands from 188 k-points that symmetry leaves distinct, and misses further points near the edges by about 1 meV.", "Each mass is that of one parabolic band with as many electrons and the same conductivity or Seebeck coefficient.", "The values without an axis are for grains of all orientations side by side.", "While one sign of carrier conducts, the coefficient depends on how the relaxation time changes with energy, and not on its length. The second set of values has scattering in proportion to the density of states, which in doped crystals missed measurements by more, nearly always falling short, and sometimes had the wrong sign.", "The highest power factor is sought among the dopings of 10¹⁷ to 10²¹ per cm³ that give the coefficient the carriers' own sign, and leave the Fermi level within 0.5 eV of the gap.", "Doping only moves the Fermi level in the static crystal's bands, which is crude at 10²¹ per cm³. Phonon drag and polarons are left out, and whether the crystal can be so doped or so heated isn't calculated.", "The remaining notes are on the crystal's structure and ground state.", "Pr is calculated as trivalent, with its 4f electrons held in the core, so their moment and levels are left out. Its PAW file is pslibrary's, regenerated with an added f projector that was set by agreement with VASP.", "Pr's filled 4f level can really lie above the anions' bands, and narrow the gap greatly.", "The gap in r²SCAN is usually too narrow, unless a real 4f level lies inside it."], "caution": "Some of these results are doubtful; see the notes after them.", "structure": {"cell": {"a": 4.014, "c": 6.896}, "sites": [["Pr", "2d", "1/3", "2/3", 0.2803], ["O", "2d", "1/3", "2/3", 0.629], ["S", "1a", 0, 0, 0]], "relaxed_in": "r²SCAN", "starting_structure": "a calculated one from the Materials Project"}, "values": {"net_doping_per_cm3": [1e+18, 1e+19, 1e+20, 1e+21], "seebeck_coefficient_microvolt_per_K": {"300 K": [-494, -299, -125, -33], "600 K": [-587, -389, -201, -69], "900 K": [-645, -447, -255, -104]}, "seebeck_coefficient_with_scattering_by_density_of_states_microvolt_per_K": {"300 K": [-442, -249, -87, -1], "600 K": [-532, -335, -149, -11], "900 K": [-582, -384, -192, -31]}, "seebeck_coefficient_by_axis_microvolt_per_K": {"a": {"300 K": [-494, -298, -124, -29], "600 K": [-584, -386, -198, -61], "900 K": [-638, -440, -247, -91]}, "c": {"300 K": [-497, -301, -127, -41], "600 K": [-593, -396, -209, -87], "900 K": [-660, -462, -271, -128]}}, "conductivity_over_relaxation_time_1e18_per_ohm_m_s": {"300 K": [0.043, 0.43, 4.2, 33], "600 K": [0.04, 0.4, 3.9, 31], "900 K": [0.037, 0.37, 3.6, 29]}, "conductivity_over_relaxation_time_by_axis_1e18_per_ohm_m_s": {"a": {"300 K": [0.047, 0.47, 4.5, 33], "600 K": [0.044, 0.44, 4.2, 31], "900 K": [0.039, 0.39, 3.8, 28]}, "c": {"300 K": [0.035, 0.35, 3.5, 31], "600 K": [0.034, 0.34, 3.4, 31], "900 K": [0.033, 0.33, 3.2, 30]}}, "fermi_level_above_the_conduction_band_bottom_eV": {"300 K": [-0.08, -0.02, 0.07, 0.31], "600 K": [-0.22, -0.1, 0.04, 0.29], "900 K": [-0.39, -0.21, -0.02, 0.27]}, "conductivity_mass_in_electron_masses": {"300 K": [0.65, 0.65, 0.68, 0.87], "600 K": [0.7, 0.7, 0.72, 0.91], "900 K": [0.76, 0.76, 0.78, 0.97]}, "seebeck_mass_in_electron_masses": {"300 K": [1.0, 1.0, 1.0, 1.1], "600 K": [1.0, 1.0, 1.0, 1.2], "900 K": [1.1, 1.1, 1.1, 1.2]}, "highest_power_factor_over_relaxation_time_1e10_W_per_m_K2_s": {"300 K": 6.5, "600 K": 17, "900 K": 32}, "doping_at_that_power_factor_per_cm3": {"300 K": 8e+19, "600 K": 3e+20, "900 K": 6e+20}, "seebeck_coefficient_at_that_power_factor_microvolt_per_K": {"300 K": -137, "600 K": -136, "900 K": -130}, "gap_of_these_bands_eV": 3.93}, "ground_state": {"method": "r²SCAN", "program": "our DFT code", "energy_above_hull_meV_per_atom": 0, "magnetic_order_without_4f_moments": "none"}, "notes_on_the_results": {"notes": ["The bands are r²SCAN's, corrected by a fit to HSE06's own levels at 60 k-points. Near the edges the fit misses a point that is left out of it by about 2 meV, on average.", "The bands have a gap of 3.93 eV, against a gap of 3.20 eV in r²SCAN. The 4f electrons of Pr are held in the core. That leaves out their moments, which would scatter the carriers, and their levels, which may lie in the gap and trap them.", "Within 0.3 eV of their bottom, the conduction bands have minima at K (2 valleys). Valleys with a barrier of under 15 meV between them count as one.", "These bands leave out spin–orbit coupling, which our DFT code can't give with the PAW files that we made to hold 4f in the core. It would change the coefficient wherever it splits or moves a band's edge. In VASP's r²SCAN, the bands have a gap of 3.16 eV with it, and a gap of 3.22 eV without."]}, "run_times": {"this_property": ["Our DFT code, r²SCAN single point with band energies, 6 runs (5 atoms, 144 k-points): from 5 s (bands at 4 k-points) to 12 s (bands at 54 k-points) on 4 vCPUs (Intel Xeon), summing to 54 s.", "Gaussian-process model of a hybrid's correction to the bands, 3 runs: 1 s each on 4 vCPUs (AMD EPYC), summing to 3 s.", "Our DFT code, HSE06 single point with band energies, 2 runs (5 atoms, 75 k-points, light settings): 83 s (bands at 28 k-points) and 1.8 min (bands at 20 k-points) on 16 vCPUs (Intel Xeon).", "BoltzTraP2, band interpolation and Boltzmann transport (5 atoms, 4 bands, 188 irreducible k-points): 5 s on 4 vCPUs (AMD EPYC).", "BoltzTraP2, band interpolation and search for valleys (5 atoms, 4 bands, 188 irreducible k-points): 3 s on 4 vCPUs (AMD EPYC).", "Together these used 54 vCPU-minutes."]}}